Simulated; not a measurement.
{"formula": "KGd2CuMo4O16", "space_group": "C2/c", "property": "a calculation that gave no result", "of": {"calculation": "magnetocrystalline anisotropy", "settings": {"functional": "r2SCAN", "self-consistent": true}}, "method": {"name": "magnetocrystalline anisotropy, for the crystal as relaxed in r²SCAN", "program": "dft"}, "notes": ["The remaining notes are on the crystal's structure and ground state.", "The gap in r²SCAN is typically 20 to 30% too narrow, by our tests.", "r²SCAN can choose the wrong magnetic order, or give one to a crystal that really has none."], "caution": "The crystal's structure or ground state is in some doubt; see the notes after the results.", "structure": {"cell": {"a": 5.269, "b": 12.674, "c": 19.434, "beta": 93.38}, "sites": [["K", "4e", 0, 0.0319, 0.25], ["Gd", "8f", 0.0006, 0.1467, 0.4674], ["Cu", "4e", 0, 0.3118, 0.25], ["Mo", "8f", 0.0105, 0.2558, 0.6484], ["Mo", "8f", 0.018, 0.4388, 0.0929], ["O", "8f", 0.1053, 0.41, 0.3277], ["O", "8f", 0.1261, 0.1372, 0.8283], ["O", "8f", 0.1584, 0.3327, 0.043], ["O", "8f", 0.1767, 0.2385, 0.5685], ["O", "8f", 0.2261, 0.4528, 0.6025], ["O", "8f", 0.2323, 0.2932, 0.715], ["O", "8f", 0.2432, 0.0197, 0.5385], ["O", "8f", 0.2441, 0.3473, 0.8671]], "relaxed_in": "r²SCAN", "starting_structure": "a measured one from the Crystallography Open Database"}, "ground_state": {"method": "r²SCAN", "program": "dft", "energy_above_hull_meV_per_atom": 0, "magnetic_order": "antiferromagnetic", "kind_of_order_is_decided_in_this_method": false}, "notes_on_the_results": {"notes": ["The anisotropy is not settled, since second variation couldn't be solved, and self-consistent runs alone aren't made for an order of so low a symmetry. The finest k-mesh has 20 points, with a smearing of 0.05 eV.", "The remaining notes are on the crystal's structure and ground state.", "The magnetic order is undecided, since the lowest states are too close to rank with confidence."]}, "run_times": {"this_calculation": ["r²SCAN single point with force-theorem magnetic anisotropy, stopped by an error, 2 runs (48 atoms, 20 k-points, spin-polarised): 4.3 to 70 min each on 16 vCPUs.", "r²SCAN single point (48 atoms, 20 k-points, spin-polarised): 28 s on 16 vCPUs (AMD EPYC).", "pymatgen, Ewald sums of magnetic dipoles: 1 s on 4 vCPUs (AMD EPYC).", "Together these used 20 vCPU-hours."]}}